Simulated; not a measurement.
{"material": "amorphous Ge₈In₅Te₆₉Se₁₈", "family": "selector and phase-change alloys", "design": {"base": "Te", "second": "Ge", "second_percent": 8, "third": "Se", "third_percent": 18, "fourth": "In", "fourth_percent": 5}, "nominal_atomic_percent": {"Ge": 8.0, "In": 5.0, "Se": 18.0, "Te": 69.0}, "method": "One cell of this glass, which learned potentials quenched from the melt and DFT then relaxed. One cell's values scatter about the glass's. The melts were cooled under a load, which was chosen to bring six trial glasses near their measured densities. So fast a quench leaves more disorder than a real glass has, and the composition may really crystallise or unmix. VASP then calculated the cells in r²SCAN+rVV10 at one k-point, without spin. A cell counts as relaxed if no force is over 0.15 eV/Å. A learned potential proposes how the ions follow a strain or a field, and directions in which it slides are pinned. That can leave one cell's modulus a fifth too high. The moduli are Voigt's averages, an upper bound. Neighbours are counted within 0.4 Å of the sum of their covalent radii but not across four-membered rings, and their means are over the atoms. The mean bond length averages each kind of bond's median. The formation energy is from the elements' crystals and molecules, whose runs had their own cutoff and k-meshes, with no correction. The electrons' responses are plain r²SCAN's. The spectrum is of independent electrons on a finer mesh, with the empty bands raised by HSE06's shift. Tauc's line is fitted where α is 100,000 to 400,000 per cm. The index is at 1550 nm, from that spectrum alone. The index leaves out the defects' absorption, below the Tauc gap or under 0.25 eV in r²SCAN. A nearly gapless cell's index can be a fifth from the others'.", "check_against_measurements": {"summary": "Against measurements on chalcogenide films and glasses, this method's mean error, and its root-mean-square error in a change, were: density 3% low and 4% (32 cases, and 1 with no value); Young's modulus 14% low and 20% (32 cases); index 7% high and 11% (18 cases); dielectric constant κ 4% high and 24% (8 cases, and 2 with no value); Tauc gap 22% low and 29% (27 cases). Over amorphous materials of all sorts, they were 1% high and 2% for 50 bond lengths, and 1% high and 13% for 53 coordination numbers. Between like materials the Tauc gap did no better than predicting no change. There were too few cases to judge dielectric constant κ. No formation energy or thermal conductivity was compared.", "properties": {"density": {"bar": "met", "least_change_taken_as_resolved": "10%"}, "Young's modulus": {"bar": "missed, with an error in a change of 20%, against a bar of 13% and 44% for predicting no change", "least_change_taken_as_resolved": "22%"}, "refractive index": {"bar": "missed, with an error in a change of 11%, against a bar of 3.5% and 22% for predicting no change", "least_change_taken_as_resolved": "13%"}, "mean bond length": {"bar": "missed, with an error in a change of 2.7% among films, against a bar of 2% and 22% for predicting no change", "least_change_taken_as_resolved": "4%"}, "mean coordination number": {"bar": "missed, with an error in a change of 13% (15% among films), against a bar of 10% and 69% for predicting no change", "least_change_taken_as_resolved": "17%"}}, "failed": {"Tauc gap, between like materials": "an error in a change of 29%, against a bar of 9% and 24% for predicting no change"}}, "atoms_in_the_cell": {"Ge": 8, "In": 4, "Se": 18, "Te": 68}, "density_g_per_cm3": 5.417, "youngs_modulus_gpa": 18.199, "mean_coordination": 2.449, "mean_bond_length_angstrom": 2.723, "formation_energy_ev_per_atom": 0.009, "bulk_modulus_gpa": 15.612, "shear_modulus_gpa": 6.969, "failures": [], "structure_from_the_learned_potential": {"cubic_cell_side_angstrom": 14.903, "positions_angstrom": {"Ge": [[7.378, 7.768, 8.273], [5.059, 7.647, 13.55], [3.776, 13.493, 13.098], [1.653, 12.18, 1.754], [13.485, 13.64, 2.489], [3.163, 10.283, 11.593], [11.353, 11.867, 11.963], [2.325, 9.498, 14.824]], "In": [[6.292, 4.508, 7.885], [3.857, 1.85, 3.739], [8.289, 10.991, 10.309], [0.9, 4.878, 3.491]], "Se": [[8.471, 8.411, 10.266], [4.57, 6.1, 11.798], [13.425, 6.188, 12.502], [3.588, 7.588, 0.555], [5.252, 6.787, 8.608], [2.315, 12.543, 11.489], [0.576, 10.036, 1.436], [9.233, 11.273, 12.71], [5.982, 13.692, 12.191], [3.662, 1.531, 6.45], [5.364, 4.812, 5.432], [1.436, 9.066, 12.693], [11.347, 13.603, 1.515], [12.153, 11.1, 9.856], [11.568, 14.223, 11.381], [0.348, 13.965, 0.912], [3.303, 9.251, 9.479], [5.302, 9.849, 12.622]], "Te": [[0.707, 1.323, 8.649], [9.36, 2.268, 14.079], [2.948, 0.767, 14.157], [9.485, 4.297, 1.461], [4.763, 14.36, 2.654], [13.962, 4.619, 9.675], [2.509, 6.823, 6.33], [7.492, 9.102, 1.212], [5.281, 2.252, 9.185], [12.736, 0.068, 13.551], [1.257, 4.96, 12.983], [13.389, 1.019, 3.864], [6.951, 10.06, 6.903], [7.789, 11.888, 3.258], [14.126, 2.204, 12.516], [6.695, 2.442, 11.661], [4.105, 13.946, 6.903], [13.049, 13.968, 6.676], [10.332, 4.568, 10.677], [9.08, 0.802, 11.534], [7.744, 5.075, 11.324], [10.134, 8.298, 4.191], [7.976, 6.651, 4.783], [11.433, 10.508, 0.789], [12.566, 8.652, 10.867], [1.257, 7.747, 4.038], [6.698, 2.931, 4.287], [0.627, 13.281, 7.961], [0.235, 10.528, 6.988], [12.854, 1.395, 8.333], [9.468, 1.803, 7.551], [1.11, 1.226, 4.814], [6.634, 4.128, 1.758], [10.017, 2.224, 3.365], [10.108, 14.814, 5.549], [4.274, 10.544, 3.851], [4.107, 10.133, 6.617], [9.888, 12.668, 8.675], [13.727, 11.737, 4.214], [1.35, 4.199, 6.163], [1.512, 0.985, 11.461], [5.983, 7.88, 3.123], [13.576, 6.974, 0.075], [12.829, 5.191, 3.072], [8.892, 5.596, 7.649], [5.816, 12.299, 10.015], [13.144, 10.999, 13.617], [3.851, 11.691, 0.306], [13.065, 2.517, 1.408], [11.364, 3.906, 5.181], [7.472, 7.017, 14.224], [10.621, 12.051, 3.893], [7.903, 12.952, 0.752], [11.379, 4.129, 13.258], [10.228, 10.272, 6.213], [6.757, 13.95, 5.992], [3.915, 4.009, 13.186], [7.06, 0.637, 1.27], [0.935, 3.298, 1.126], [0.688, 9.212, 9.325], [13.263, 7.802, 4.397], [7.753, 14.617, 8.583], [1.584, 5.614, 10.281], [11.492, 7.614, 8.526], [2.484, 12.787, 4.158], [3.568, 4.239, 2.316], [10.979, 7.756, 0.373], [13.514, 6.117, 7.319]]}}, "structure_relaxed_by_dft": {"cubic_cell_side_angstrom": 15.059, "positions_angstrom": {"Ge": [[7.498, 7.946, 8.346], [5.058, 7.8, 13.79], [3.66, 13.487, 13.082], [1.562, 12.299, 1.93], [13.549, 13.944, 2.725], [3.164, 10.217, 11.742], [11.5, 12.049, 12.138], [2.247, 9.639, 15.026]], "In": [[6.489, 4.552, 7.893], [3.875, 1.904, 3.593], [8.421, 11.29, 10.37], [0.957, 4.868, 3.541]], "Se": [[8.513, 8.673, 10.349], [4.466, 6.366, 11.972], [13.386, 6.213, 12.557], [3.557, 7.749, 0.612], [5.405, 6.84, 8.574], [2.343, 12.453, 11.427], [0.5, 10.119, 1.498], [9.386, 11.35, 12.818], [5.933, 13.86, 12.362], [4.023, 1.416, 6.341], [5.533, 4.768, 5.446], [1.355, 9.169, 12.89], [11.442, 13.858, 1.716], [12.439, 11.266, 10.094], [11.625, 14.421, 11.548], [0.221, 14.082, 1.085], [3.36, 9.03, 9.73], [5.274, 10.015, 12.865]], "Te": [[1.46, 1.185, 8.942], [9.3, 2.366, 14.301], [2.465, 0.718, 13.591], [9.542, 4.37, 1.556], [4.615, 14.608, 2.269], [13.779, 4.334, 9.625], [2.729, 6.878, 6.342], [7.492, 9.242, 1.339], [5.45, 2.259, 9.134], [12.637, 0.206, 13.809], [1.141, 4.74, 13.078], [13.666, 1.165, 4.14], [7.1, 10.2, 6.937], [7.713, 12.274, 3.238], [13.344, 2.661, 12.882], [6.665, 2.512, 11.696], [4.655, 14.033, 6.659], [13.477, 13.656, 6.877], [10.132, 4.795, 10.614], [9.066, 0.955, 11.657], [7.614, 5.199, 11.495], [10.258, 8.333, 4.327], [8.01, 6.75, 4.822], [11.701, 10.806, 0.938], [12.744, 8.778, 11.043], [1.304, 7.757, 4.158], [6.744, 2.879, 4.158], [0.826, 12.911, 8.053], [0.492, 10.295, 7.104], [13.874, 1.51, 8.397], [10.231, 1.844, 7.518], [1.316, 1.204, 4.985], [6.623, 4.313, 1.8], [10.205, 2.266, 3.291], [10.518, 14.858, 5.496], [4.306, 10.695, 3.958], [4.247, 10.129, 6.674], [10.183, 12.944, 8.861], [13.71, 12.03, 4.534], [1.498, 4.247, 6.236], [0.573, 0.534, 11.616], [6.002, 8.004, 3.261], [13.734, 7.019, 14.959], [13.055, 5.264, 3.247], [9.064, 5.758, 7.78], [5.967, 12.666, 10.085], [13.306, 11.355, 13.848], [3.688, 11.87, 0.322], [13.273, 2.446, 1.63], [11.247, 3.97, 5.239], [7.483, 7.182, 14.489], [10.492, 12.172, 3.953], [7.896, 13.12, 0.593], [11.058, 4.358, 13.363], [10.385, 10.327, 6.294], [7.459, 14.223, 5.942], [3.863, 4.164, 13.106], [6.888, 0.636, 0.821], [0.915, 3.227, 1.209], [0.758, 8.99, 9.495], [13.472, 7.767, 4.643], [8.231, 15.048, 8.637], [1.277, 4.994, 10.27], [11.682, 7.652, 8.741], [2.666, 13.06, 4.231], [3.638, 4.343, 2.246], [11.27, 8.016, 0.51], [13.616, 6.133, 7.35]]}}, "run_times": ["melt and quench on a learned NEP in LAMMPS, and an anneal on PET-MAD-S 1.6, 6 runs (98 to 102 atoms): 788 to 1,038 s each on 4 vCPUs (AMD EPYC).", "r²SCAN+rVV10 relaxation in VASP, 6 runs (98 to 102 atoms): 1,184 to 2,922 s each on 16 vCPUs (AMD EPYC, Intel Xeon).", "r²SCAN response to a field in VASP (98 atoms): 5,304 s on 16 vCPUs (Intel Xeon).", "r²SCAN+rVV10 elastic constants in VASP, 6 runs (98 to 102 atoms): 952 to 1,968 s each on 16 vCPUs (AMD EPYC, Intel Xeon).", "HSE06 levels in VASP, 4 runs (98 to 102 atoms): 206 to 362 s each on 16 vCPUs (AMD EPYC).", "r²SCAN optical spectrum in VASP, 4 runs (98 to 102 atoms): 409 to 1,272 s each on 16 vCPUs (AMD EPYC, Intel Xeon).", "r²SCAN response to a field in VASP, with no result, 3 runs: 75 to 184 s each on 16 vCPUs (AMD EPYC, Intel Xeon)."]}